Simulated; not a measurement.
{"material": "amorphous Zr₉₃Nb₇ oxide", "family": "optical oxide films and glasses", "design": {"base": "Zr", "second": "Nb", "second_percent": 7, "third": null, "third_percent": 0, "fourth": null, "fourth_percent": 0}, "nominal_atomic_percent": {"Nb": 2.31, "O": 67.05, "Zr": 30.64}, "method": "One cell of this glass, which learned potentials quenched from the melt and DFT then relaxed. One cell's values scatter about the glass's. Springs kept the hot anions from pairing. So fast a quench leaves more disorder than a real glass has, and the composition may really crystallise or unmix. VASP then calculated the cells in r²SCAN+rVV10 at one k-point, without spin. A cell counts as relaxed if no force is over 0.15 eV/Å. A learned potential proposes how the ions follow a strain or a field, and directions in which it slides are pinned. That can leave one cell's modulus a fifth too high. The moduli are Voigt's averages, an upper bound. Neighbours are counted within 1.32 times the cation's usual distance to its three nearest anions, and their means are over the cations. The mean bond length averages each kind of bond's median. The formation energy is from the elements' crystals and molecules, whose runs had their own cutoff and k-meshes, with no correction. The electrons' responses are plain r²SCAN's. The spectrum is of independent electrons on a finer mesh, with the empty bands raised by HSE06's shift. Tauc's line is fitted where α is 30,000 to 200,000 per cm, and no gap is given where it ends well below the cells' lowest transitions. The index is at 633 nm, from ε∞ in a finite field, with that spectrum's dispersion.", "check_against_measurements": {"summary": "Against measurements on dense films and bulk glasses of oxides and oxynitrides, this method's mean error, and its root-mean-square error in a change, were: density 1% low and 5% (45 cases); Young's modulus 18% low and 21% (29 cases); index 1% high and 3% (34 cases); dielectric constant κ 3% low and 37% (76 cases); Tauc gap 13% low and 23% (31 cases, and 1 with no value). Over amorphous materials of all sorts, they were 1% high and 2% for 50 bond lengths, and 1% high and 13% for 53 coordination numbers. No formation energy or thermal conductivity was compared.", "properties": {"density": {"bar": "met", "least_change_taken_as_resolved": "12%"}, "Young's modulus": {"bar": "missed, with an error in a change of 21% (23% among films), against a bar of 11% and 64% for predicting no change", "least_change_taken_as_resolved": "26%"}, "refractive index": {"bar": "missed, with an error in a change of 4.1% among films, against a bar of 3.5% and 19% for predicting no change", "least_change_taken_as_resolved": "7%"}, "dielectric constant κ": {"bar": "missed, with an error in a change of 37% (45% among films), against a bar of 15% and 90% for predicting no change", "least_change_taken_as_resolved": "57%"}, "Tauc gap": {"bar": "missed, with an error in a change of 23%, against a bar of 9% and 39% for predicting no change", "least_change_taken_as_resolved": "26%"}, "mean bond length": {"bar": "missed, with an error in a change of 2.7% among films, against a bar of 2% and 22% for predicting no change", "least_change_taken_as_resolved": "4%"}, "mean coordination number": {"bar": "missed, with an error in a change of 13% (15% among films), against a bar of 10% and 69% for predicting no change", "least_change_taken_as_resolved": "17%"}}}, "known_limit": "In the comparison with measurements, five of nine films with much La or Zr had a calculated κ of 1.6 to 1.8 times the measured one, though two of LaLuO₃ had a third too little. So a rise in κ that comes from adding either may not be real.", "atoms_in_the_cell": {"Nb": 2, "O": 65, "Zr": 30}, "density_g_per_cm3": 5.71, "youngs_modulus_gpa": 148.01, "mean_coordination": 6.75, "mean_bond_length_angstrom": 2.129, "formation_energy_ev_per_atom": -3.619, "static_dielectric_constant": 25.544, "refractive_index": 2.256, "tauc_gap_ev": 4.192, "bulk_modulus_gpa": 141.381, "shear_modulus_gpa": 55.831, "electronic_dielectric_constant": 4.9, "hse06_gap_between_levels_at_gamma_ev": 4.233, "failures": [], "structure_from_the_learned_potential": {"cubic_cell_side_angstrom": 10.479, "positions_angstrom": {"Nb": [[9.379, 1.872, 5.861], [10.025, 8.683, 5.987]], "O": [[1.669, 4.631, 4.172], [9.189, 6.574, 6.095], [8.214, 8.005, 2.55], [6.561, 2.612, 9.999], [6.5, 6.674, 6.473], [10.363, 9.039, 4.144], [7.979, 2.799, 2.014], [9.669, 8.254, 0.275], [1.482, 9.854, 5.818], [10.268, 5.814, 1.187], [2.424, 8.552, 9.236], [9.512, 10.434, 6.524], [6.068, 1.284, 2.824], [6.612, 6.198, 1.729], [2.974, 2.993, 5.999], [2.194, 1.349, 8.567], [0.305, 0.363, 1.48], [4.781, 5.299, 10.283], [5.258, 0.483, 0.384], [0.298, 1.297, 4.215], [0.413, 2.9, 1.207], [5.332, 9.418, 2.432], [3.525, 7.887, 5.637], [4.39, 0.183, 8.62], [5.625, 4.132, 2.826], [2.58, 3.559, 9.605], [0.733, 1.996, 6.517], [4.724, 8.022, 8.08], [9.634, 6.033, 9.087], [0.921, 8.03, 7.219], [7.99, 1.651, 7.542], [3.315, 6.839, 3.116], [5.886, 2.612, 5.58], [9.552, 5.833, 3.643], [2.913, 10.313, 3.518], [7.147, 4.81, 4.928], [9.038, 8.404, 7.941], [4.842, 2.765, 7.917], [5.748, 10.186, 5.229], [3.874, 5.469, 7.452], [7.128, 7.32, 9.597], [8.06, 8.647, 5.201], [1.212, 5.018, 6.821], [0.29, 10.149, 8.998], [4.422, 2.876, 1.146], [7.111, 4.612, 7.925], [9.308, 3.266, 4.306], [4.587, 7.931, 0.291], [7.994, 1.189, 4.658], [0.095, 3.231, 9.064], [1.119, 6.913, 4.857], [4.328, 4.968, 4.864], [2.252, 4.888, 1.599], [3.211, 2.254, 3.414], [8.01, 4.662, 0.02], [5.983, 7.708, 4.115], [6.59, 9.793, 7.65], [2.718, 0.997, 0.589], [8.443, 0.185, 2.307], [1.768, 6.198, 9.561], [8.971, 1.468, 10.023], [9.249, 3.632, 6.758], [7.448, 9.928, 10.154], [3.61, 0.414, 6.321], [1.24, 8.092, 2.303]], "Zr": [[4.077, 2.04, 9.752], [0.891, 4.585, 10.459], [2.367, 9.938, 7.788], [7.168, 1.146, 0.864], [3.572, 4.123, 3.0], [0.439, 7.798, 9.155], [5.615, 9.249, 9.547], [5.558, 4.416, 6.538], [8.639, 10.372, 8.527], [8.354, 6.625, 0.654], [5.473, 1.031, 6.893], [10.217, 4.912, 5.382], [9.816, 1.925, 2.577], [6.996, 9.846, 3.707], [2.231, 1.351, 5.04], [7.981, 6.547, 7.963], [8.43, 3.294, 8.877], [9.93, 9.12, 2.085], [5.029, 7.446, 2.251], [2.779, 5.889, 5.7], [4.116, 0.798, 2.15], [1.044, 6.109, 2.761], [3.727, 6.656, 9.266], [5.473, 8.358, 6.162], [7.049, 3.029, 3.899], [0.832, 1.343, 10.24], [2.119, 8.639, 4.188], [6.103, 4.275, 0.801], [7.798, 6.711, 4.396], [1.951, 3.288, 7.633]]}}, "structure_relaxed_by_dft": {"cubic_cell_side_angstrom": 10.484, "positions_angstrom": {"Nb": [[9.395, 1.867, 5.861], [10.049, 8.682, 5.969]], "O": [[1.663, 4.642, 4.181], [9.197, 6.584, 6.094], [8.207, 8.02, 2.541], [6.548, 2.608, 9.998], [6.499, 6.689, 6.479], [10.379, 9.06, 4.129], [7.983, 2.807, 2.016], [9.667, 8.26, 0.265], [1.485, 9.84, 5.813], [10.275, 5.828, 1.178], [2.424, 8.558, 9.259], [9.534, 10.437, 6.528], [6.076, 1.288, 2.826], [6.616, 6.199, 1.736], [2.974, 3.002, 5.998], [2.209, 1.349, 8.567], [0.294, 0.36, 1.474], [4.798, 5.296, 10.285], [5.264, 0.475, 0.388], [0.293, 1.297, 4.224], [0.416, 2.898, 1.214], [5.349, 9.426, 2.428], [3.518, 7.885, 5.647], [4.407, 0.19, 8.622], [5.624, 4.139, 2.843], [2.583, 3.554, 9.624], [0.74, 1.989, 6.527], [4.707, 8.035, 8.086], [9.628, 6.035, 9.082], [0.935, 8.036, 7.227], [7.985, 1.642, 7.541], [3.306, 6.856, 3.134], [5.89, 2.617, 5.583], [9.552, 5.846, 3.635], [2.923, 10.313, 3.517], [7.162, 4.823, 4.93], [9.051, 8.402, 7.943], [4.837, 2.777, 7.912], [5.765, 10.195, 5.243], [3.863, 5.469, 7.466], [7.126, 7.325, 9.598], [8.082, 8.657, 5.195], [1.199, 5.019, 6.826], [0.294, 10.157, 9.002], [4.435, 2.87, 1.156], [7.114, 4.615, 7.921], [9.314, 3.27, 4.31], [4.6, 7.928, 0.296], [8.006, 1.189, 4.655], [0.103, 3.232, 9.069], [1.1, 6.928, 4.869], [4.319, 4.973, 4.876], [2.252, 4.891, 1.614], [3.205, 2.255, 3.422], [8.013, 4.66, 0.013], [5.977, 7.719, 4.125], [6.604, 9.786, 7.659], [2.722, 0.997, 0.587], [8.448, 0.186, 2.303], [1.764, 6.194, 9.566], [8.969, 1.481, 10.022], [9.243, 3.622, 6.759], [7.461, 9.93, 10.165], [3.619, 0.415, 6.319], [1.234, 8.084, 2.291]], "Zr": [[4.094, 2.045, 9.75], [0.897, 4.575, 10.475], [2.374, 9.933, 7.791], [7.177, 1.145, 0.855], [3.567, 4.127, 3.021], [0.439, 7.796, 9.161], [5.624, 9.254, 9.559], [5.549, 4.417, 6.558], [8.649, 10.369, 8.53], [8.352, 6.626, 0.646], [5.496, 1.031, 6.896], [10.217, 4.918, 5.379], [9.814, 1.925, 2.579], [6.998, 9.864, 3.706], [2.232, 1.347, 5.046], [7.987, 6.56, 7.954], [8.434, 3.294, 8.873], [9.926, 9.121, 2.075], [5.033, 7.449, 2.262], [2.765, 5.89, 5.717], [4.121, 0.808, 2.148], [1.029, 6.114, 2.761], [3.722, 6.662, 9.28], [5.457, 8.365, 6.17], [7.045, 3.04, 3.905], [0.844, 1.338, 10.246], [2.134, 8.634, 4.167], [6.106, 4.27, 0.812], [7.797, 6.72, 4.391], [1.956, 3.289, 7.645]]}}, "run_times": ["melt and quench on the learned potential PET-MAD-S 1.6 (with VASP's single points, to correct its pressure), 6 runs (97 to 101 atoms): 8,192 to 9,155 s each on 4 vCPUs (AMD EPYC).", "r²SCAN+rVV10 relaxation in VASP, 6 runs (97 to 101 atoms): 340 to 525 s each on 16 vCPUs (AMD EPYC).", "r²SCAN response to a field in VASP, 4 runs (97 to 100 atoms): 1,529 to 2,640 s each on 16 vCPUs (AMD EPYC).", "r²SCAN+rVV10 force constants in VASP, 4 runs (97 to 100 atoms): 465 to 1,065 s each on 16 vCPUs (AMD EPYC, Intel Xeon).", "r²SCAN+rVV10 elastic constants in VASP, 6 runs (97 to 101 atoms): 803 to 1,331 s each on 16 vCPUs (AMD EPYC, Intel Xeon).", "HSE06 levels in VASP, 4 runs (97 to 100 atoms): 183 to 360 s each on 16 vCPUs (AMD EPYC, Intel Xeon).", "r²SCAN optical spectrum in VASP, 4 runs (97 to 100 atoms): 778 to 1,166 s each on 16 vCPUs (AMD EPYC)."]}